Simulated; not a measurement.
{"formula": "Na3SnCl6", "space_group": "R3", "property": "band gap", "method": {"name": "HSE06, without phonons or spin–orbit coupling, but for the values that name the coupling", "program": "dft", "known_error": "We have no test on such magnets, and in our tests on 44 magnetic insulators of 3d metals HSE06 missed the measured gap by 0.7 eV on average."}, "notes": ["Whether the gap is direct is judged in the zone of the magnetic cell, which is twice as large as the crystal's primitive cell and folds its bands.", "That is with the moments along c, and is only an estimate, since a magnet's band edges may be other states in the two methods.", "The remaining notes are on the crystal's structure and ground state.", "r²SCAN+rVV10 can choose the wrong magnetic order, or give one to a crystal that really has none."], "caution": "The crystal's structure or ground state is in some doubt; see the notes after the results.", "structure": {"cell": {"a": 6.886, "c": 18.411}, "sites": [["Na", "3a", 0, 0, 0], ["Na", "3a", 0, 0, 0.1988], ["Na", "3a", 0, 0, 0.4922], ["Sn", "3a", 0, 0, 0.6901], ["Cl", "9b", 0.0325, 0.34, 0.7648], ["Cl", "9b", 0.0373, 0.6695, 0.2676]], "relaxed_in": "r²SCAN+rVV10", "starting_structure": "a calculated one from the Alexandria database"}, "values": {"band_gap_eV": 0.97, "gap_type": "indirect", "least_direct_gap_eV": 1.05, "band_gap_with_spin_orbit_eV": 0.97, "sizes_of_the_largest_moments_within_atomic_spheres_μB": {"Sn": 0.27}}, "ground_state": {"method": "r²SCAN+rVV10", "program": "dft", "energy_above_hull_meV_per_atom": 74, "band_gap_eV": 0.43, "band_gap_with_spin_orbit_eV": 0.43, "magnetic_order": "antiferromagnetic"}, "notes_on_the_results": {"notes": ["Spin–orbit coupling doesn't change the gap in r²SCAN+rVV10 on this structure, and so is taken not to change HSE06's.", "The remaining notes are on the crystal's structure and ground state.", "By the formula's charges, its Sn has a partly filled s shell, so in the real crystal those ions may split into two valences, and have no moments. In our tests the lowest forms of BaBiO₃, SrBiO₃ and BiO₂ had two Bi sites and no moments."]}, "run_times": {"this_property": ["HSE06 single point with band energies (20 atoms, 16 k-points, bands at 4 k-points, spin-polarised): 2.7 min on 16 vCPUs (Intel Xeon)."]}}